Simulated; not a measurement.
{"formula": "MnIr6Al5", "space_group": "Cmmm", "property": "surface energy and work function", "of": {"face": "(0 0 1)", "terminations": ["MnAl2, with 3 Ir at 1.52 Å beneath it as cut", "3 Ir, with 3 Al at 1.49 Å beneath it as cut"]}, "method": {"name": "r²SCAN on a slab", "program": "dft", "known_error": "In our r²SCAN tests on four faces of Fe and Ni, work functions were 0.25 to 1.0 eV too low, and Fe's mean surface energy matched measurement; other magnets' are untested."}, "notes": ["The slab was started in the crystal's magnetic order, and no other was tried at the face.", "The surface stress is rough: in our test on one face of a metal, it went from 0.8 to 1.9 N/m with the mesh and the thickness.", "The moments are sizes, for each element's outermost atoms, however deep those lie. Each is within a sphere whose radius is about 0.4 of its atom's shortest bond, so a change in that bond at the face changes the value by that alone.", "The cut breaks 29.6 Ir–Al (2.60 to 2.61 Å), 14.8 Mn–Ir (2.62 Å), 11.1 Ir–Ir (3.02 to 3.07 Å), 7.4 Al–Al (3.00 Å) and 3.7 Mn–Al (3.00 Å) bonds per nm², for the two new faces together.", "The slab's two sides differ, so its energy and stress are their means, and any pair of numbers is in the order of the terminations.", "The slab is bare and stoichiometric. A learned potential (PET-OMat) chose its cut and starting positions, from which r²SCAN relaxed it, with its middle held. A reconstruction may have been missed, and no other thickness was tried.", "The values leave out spin–orbit coupling.", "The remaining notes are on the crystal's structure and ground state.", "r²SCAN can give a metal moments that are too large, or that the real one lacks, and can choose the wrong order."], "caution": "The crystal's structure or ground state is in some doubt; see the notes after the results.", "values": {"mean_surface_energy_J_per_m2": 3.0, "work_function_eV": [3.84, 4.65], "mean_tensile_surface_stress_averaged_over_directions_N_per_m": 3.3, "outer_atoms_move_out_from_slab_middle_A": [{"Mn": 0.15, "Al": -0.06}, {"Ir": -0.13}], "moment_within_spheres_of_topmost_atoms_μB": [{"Mn": 4.18}, {"Mn": 3.81}], "their_moment_within_spheres_in_the_crystal_μB": [{"Mn": 3.87}, {"Mn": 3.87}]}, "structure": {"cell": {"a": 4.243, "b": 12.729, "c": 6.007}, "sites": [["Mn", "2a", 0, 0, 0], ["Ir", "4l", 0, 0.5, 0.2553], ["Ir", "8n", 0, 0.1686, 0.2513], ["Al", "2d", 0, 0, 0.5], ["Al", "4i", 0, 0.3355, 0], ["Al", "4j", 0, 0.3332, 0.5]], "relaxed_in": "r²SCAN", "starting_structure": "a calculated one from the Alexandria database", "slab": {"atoms": 24, "thickness_A": 12.0, "surface_cell": {"a": 4.24, "b": 6.71, "gamma": 108.4}}}, "ground_state": {"method": "r²SCAN", "program": "dft", "energy_above_hull_meV_per_atom": 0, "magnetic_order": "ferromagnetic", "kind_of_order_is_decided_in_this_method": false}, "notes_on_the_results": {"notes": ["Another cut of this face gives 2.81 J/m².", "Another cut of this face gives 2.77 J/m².", "The remaining notes are on the crystal's structure and ground state.", "The magnetic order is undecided, since the lowest states are too close to rank with confidence."]}, "run_times": {"this_property": ["The learned potential PET-OMat, first guess at the structure, which DFT may not use (12 atoms): 10 s on 4 vCPUs (AMD EPYC).", "The learned potential PET-OMat, screening and relaxations of candidate slabs, 4 runs: from 18 s (at most 96 atoms, 1 face) to 2.7 min (at most 96 atoms, 13 faces) on 16 vCPUs (Intel Xeon), summing to 4.2 min.", "r²SCAN relaxation in a fixed cell, 5 runs (spin-polarised, cell with vacuum): from 65 s (24 atoms, 54 k-points, 5 steps) to 3.0 min (48 atoms, 30 k-points, 4 steps) on 16 vCPUs (Intel Xeon), summing to 9.4 min.", "r²SCAN single point, 10 runs (spin-polarised): from 55 s (24 atoms, 117 k-points, cell with vacuum) to 5.3 min (48 atoms, 63 k-points, cell with vacuum) on 16 vCPUs (Intel Xeon), summing to 24 min.", "Together these used 10 vCPU-hours.", "These runs were for 5 cuts of its faces together."]}}